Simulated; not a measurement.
{"title": "C(CH₃)₃* → H* + CH₂C(CH₃)₂(g), at the two atoms of one dimer (Ge–C(CH₃)₃ and Ge–H) on Si(001)-2×1, with its top layer of Ge", "sort": "β-hydride elimination", "process": "epitaxy on Si from the vapour, or its doping, pretreatment or contamination", "equation": "C(CH₃)₃* → H* + CH₂C(CH₃)₂(g)", "surface": "Si(001)-2×1, with its top layer of Ge: rows of dimers, eight to a cell. It is clean but for the reacting site. The site is the two atoms of one dimer (Ge and Ge), of which the first bears C(CH₃)₃ and the second H. In the equation, * marks a group on the surface.", "series": [{"series": "β-hydride elimination, as the reaction changes (crystal: Si; face: (001)-2×1; cover of the other sites: none; site: the two atoms of one dimer; other atom's group: H; top layers: with its top layer of Ge)", "what_changes": "the reaction", "here": "C(CH₃)₃* → H* + CH₂C(CH₃)₂(g), at the two atoms of one dimer (Ge–C(CH₃)₃ and Ge–H)"}, {"series": "β-hydride elimination, as the top layers change (reaction: C(CH₃)₃* → H* + CH₂C(CH₃)₂(g); crystal: Si; face: (001)-2×1; cover of the other sites: none; site: the two atoms of one dimer; other atom's group: H)", "what_changes": "the top layers", "here": "with its top layer of Ge, at the two atoms of one dimer (Ge–C(CH₃)₃ and Ge–H)"}, {"series": "β-hydride elimination, as the cover of the other sites changes (reaction: C(CH₃)₃* → H* + CH₂C(CH₃)₂(g); crystal: Si; face: (001)-2×1; other atom's group: H; top layers: with its top layer of Ge; at the two atoms of one dimer (Ge–C(CH₃)₃ and Ge–H))", "what_changes": "the cover of the other sites", "here": "none"}], "method": {"slab": "The slab has 7 atomic layers, and was built at the bulk's r²SCAN+rVV10 lattice constants. Its lowest two layers are held, as is the underside's ending of H. The top's reconstruction and cover were chosen, and weren't tested against others. For this record DFT relaxed all but the 64 held atoms of the slab's 158 (Ge₁₆Si₉₆C₄H₄₂), in a periodic cell of 15.37 by 15.37 Å at 90° (2.36 nm²) that is 25 Å high.", "dft": "Plane-wave PAW DFT in our DFT code, with a cutoff of 510 eV (around which the plane waves fade out), the single k-point (0.25, 0.25), Gaussian smearing of 0.02 eV and a dipole correction. Each gas is one molecule in a box, at the same cutoff. Structures were converged on r²SCAN+rVV10's own forces, to 0.03 eV/Å unless a doubt says otherwise, by our optimiser, in which a learned potential only chooses the next point. Each energy is then a single point with a search for lower electronic states, magnetic ones included. The values in HSE06-D3(BJ), rev-vdW-DF2 and RPBE are such single points on r²SCAN+rVV10's structures, and not those methods' own minima or saddles. RPBE has no dispersion term, so can put a state that dispersion binds, as it does a large adsorbed molecule, far too high.", "search": "Paths were searched with the potential PET-MAD (PET-MAD-S 1.6, learned from r²SCAN without spin), with D3(BJ) added. From 12 choices of reacting atoms it relaxed 99 poses with the bonds half made, tried to climb from 14 of them to saddles, and drove the bonds from 10 other starts, and found 6 paths, repeats included. The choices were of these sorts: the group's β H atom goes to the Ge atom that bore the alkyl; the group's β H atom goes to a surface Ge atom that is two bonds from its site; the group's β H atom goes to a surface Ge atom that is three or more bonds from its site. 2 of the lowest paths were then tried in DFT. The record gives one that runs downhill from the gas if there is one, and otherwise the lowest, preferring those without side reactions. Each saddle has a negative curvature in DFT, and was followed down on both sides. A lower path, or another reaction altogether, may exist.", "zero_point_terms": "They are harmonic, from the vibrations of 14 atoms at and around the reacting bonds, with all the others held. Each is for r²SCAN+rVV10's own states, and needn't suit a method whose value is between others. None is given for a value whose free molecule isn't wholly among those atoms.", "warnings": "The optimiser's points go through the program's interface for dynamics, which can warn of a trajectory's energy whenever the search jumps to an unrelated structure. A real change of electronic state at a given structure shows against its single point, and is then listed as a doubt."}, "known_errors": ["Too few measurements were found to check this sort of step. Against 2 barriers to ethylene's leaving from ethyl groups on Si(001), with and without Ge, with zero-point terms added and the lowest of our mechanisms for each, r²SCAN+rVV10 was off by 0.06 eV on average (3% of their mean size), and too high in 1. On the same structures the error was 0.17 eV (9%) in HSE06-D3(BJ), 0.16 eV (8%) in rev-vdW-DF2, 0.59 eV (31%) in RPBE. Both references rest on desorption peaks with an assumed prefactor, and are uncertain by about 15%.", "In 94 random steps of this kind, a second search with two to four times the tries found a path more than 0.1 eV lower, or one with no barrier, in 6, where barriers averaged 1.0 eV. Six slower ones hadn't ended, and neither search can find a mechanism that wasn't among its routes.", "On our structures, mostly of non-metals, VASP's single points repeated 133 of r²SCAN+rVV10's barriers to 0.008 eV on average (1% of their mean size), and 159 reaction energies to 0.012 eV (1%). A finer k-mesh moved such values by under 0.01 eV on average (under 1%), and by 0.17 eV at most.", "Energies are electronic ones, extrapolated to no smearing, with no zero-point, thermal or entropy terms and no spin–orbit coupling. They hold for this slab and coverage, and the slab's size wasn't varied for this case."], "doubts": ["Some of these results are doubtful; see the notes after them."], "reacting_bonds": {"site_and_mechanism": "the group's β H atom goes to a surface Ge atom that is two bonds from its site", "bonds_to_form": ["H149–Ge15"], "bonds_to_break": ["C147–H149"], "bonds_free_to_break_or_stay": ["Ge11–C147", "Ge11–C146"]}, "outcome": "One saddle was found on the path.", "values": [{"quantity": "barrier", "definition": "The energy of the saddle less that of the surface before the step.", "eV": {"r²SCAN+rVV10": 1.9, "HSE06-D3(BJ)": 2.06, "rev-vdW-DF2": 1.78, "RPBE": 1.87}, "agreement": "The slab's 3 methods with dispersion span 0.28 eV, or 15% of r²SCAN+rVV10's value.", "zero_point_term_to_add_eV": {"r²SCAN+rVV10": -0.18}}, {"quantity": "reverse barrier", "definition": "The energy of the saddle less that of the path's end.", "eV": {"r²SCAN+rVV10": 1.07, "HSE06-D3(BJ)": 1.12, "rev-vdW-DF2": 0.93, "RPBE": 0.98}, "agreement": "The slab's 3 methods with dispersion span 0.19 eV, or 18% of r²SCAN+rVV10's value.", "zero_point_term_to_add_eV": {"r²SCAN+rVV10": -0.08}}, {"quantity": "largest rise", "definition": "Each method's own largest rise from one state to a later one, between the reactants and the products, among the states that it calculated. In r²SCAN+rVV10 it's from the surface before the step to the saddle.", "eV": {"r²SCAN+rVV10": 1.9, "HSE06-D3(BJ)": 2.06, "rev-vdW-DF2": 1.94, "RPBE": 1.87}, "agreement": "The slab's 3 methods with dispersion span 0.16 eV, or 8% of r²SCAN+rVV10's value.", "zero_point_term_to_add_eV": {"r²SCAN+rVV10": -0.18}}, {"quantity": "reaction energy", "definition": "The energy of the products apart less that of the surface before the step. It's negative where the step releases energy. The surface after was relaxed from this path's end, and may not be in its lowest form.", "eV": {"r²SCAN+rVV10": 1.85, "HSE06-D3(BJ)": 2.01, "rev-vdW-DF2": 1.94, "RPBE": 1.11}, "agreement": "The slab's 3 methods with dispersion agree on the sign, and span 0.16 eV, or 9% of r²SCAN+rVV10's value. RPBE, without dispersion, has the same sign as r²SCAN+rVV10."}, {"quantity": "reaction energy to the lowest product found", "definition": "The same equation's energy, to the lowest product of a separate search over sites and conformers, which a learned potential proposed and DFT relaxed. No path to that product was calculated. This case's series take this value. Its route or site, before it relaxed: the group's β H atom goes to the Ge atom that bore the alkyl. In it Ge11 is bonded to H149, Si23, Si27 and Ge12; H149 is bonded to Ge11. Its total moment in r²SCAN+rVV10 is 0.0 μB, unlike that of the surface after the step.", "eV": {"r²SCAN+rVV10": 1.53, "HSE06-D3(BJ)": 1.64, "rev-vdW-DF2": 1.42, "RPBE": 0.6}, "agreement": "The slab's 3 methods with dispersion agree on the sign, and span 0.22 eV, or 14% of r²SCAN+rVV10's value. RPBE, without dispersion, has the same sign as r²SCAN+rVV10."}, {"quantity": "reaction energy before anything leaves", "definition": "The energy of the path's end less that of the surface before the step.", "eV": {"r²SCAN+rVV10": 0.83, "HSE06-D3(BJ)": 0.94, "rev-vdW-DF2": 0.85, "RPBE": 0.89}, "agreement": "The slab's 3 methods with dispersion agree on the sign, and span 0.11 eV, or 13% of r²SCAN+rVV10's value. RPBE, without dispersion, has the same sign as r²SCAN+rVV10.", "zero_point_term_to_add_eV": {"r²SCAN+rVV10": -0.1}}, {"quantity": "desorption energy of what leaves", "definition": "The energy of the products apart less that of the path's end. It includes the surface's relaxation afterwards, and no barrier to it was searched for.", "eV": {"r²SCAN+rVV10": 1.02, "HSE06-D3(BJ)": 1.07, "rev-vdW-DF2": 1.09, "RPBE": 0.21}, "agreement": "The slab's 3 methods with dispersion agree on the sign, and span 0.07 eV, or 7% of r²SCAN+rVV10's value. RPBE, without dispersion, has the same sign as r²SCAN+rVV10."}], "rate_constants": {"about": "log₁₀ of rates in s⁻¹ over one saddle at one site, by harmonic transition-state theory. Each takes its method's energies, and r²SCAN+rVV10's quantum vibrations of the atoms that the zero-point terms cover, with those under 50 cm⁻¹ raised to that. The spread is that of the methods with dispersion. It isn't the whole error, since tunnelling, other paths, anharmonic motion and the other atoms' entropy are left out. None is given where a barrier is too low for the theory, or from a molecule that the method binds by under 3kT. They haven't been checked against measurements, and aren't rates of growth or etching.", "tables": [{"of": "From the surface before the step over the saddle.", "rates": [{"celsius": 400, "log10_per_second": {"r²SCAN+rVV10": 0.1, "HSE06-D3(BJ)": -1.1, "rev-vdW-DF2": 0.9, "RPBE": 0.3}, "spread_in_decades": 2.0}, {"celsius": 600, "log10_per_second": {"r²SCAN+rVV10": 3.2, "HSE06-D3(BJ)": 2.2, "rev-vdW-DF2": 3.8, "RPBE": 3.3}, "spread_in_decades": 1.6}, {"celsius": 800, "log10_per_second": {"r²SCAN+rVV10": 5.1, "HSE06-D3(BJ)": 4.3, "rev-vdW-DF2": 5.6, "RPBE": 5.2}, "spread_in_decades": 1.3}, {"celsius": 1000, "log10_per_second": {"r²SCAN+rVV10": 6.4, "HSE06-D3(BJ)": 5.8, "rev-vdW-DF2": 6.9, "RPBE": 6.5}, "spread_in_decades": 1.1}]}, {"of": "Backwards from the path's end over the saddle. The molecule can desorb instead, so this doesn't rank gases by how readily they react.", "rates": [{"celsius": 400, "log10_per_second": {"r²SCAN+rVV10": 5.6, "HSE06-D3(BJ)": 5.2, "rev-vdW-DF2": 6.6, "RPBE": 6.3}, "spread_in_decades": 1.4}, {"celsius": 600, "log10_per_second": {"r²SCAN+rVV10": 7.4, "HSE06-D3(BJ)": 7.1, "rev-vdW-DF2": 8.1, "RPBE": null}, "spread_in_decades": 1.0}, {"celsius": 800, "log10_per_second": {"r²SCAN+rVV10": 8.5, "HSE06-D3(BJ)": 8.2, "rev-vdW-DF2": 9.1, "RPBE": null}, "spread_in_decades": 0.9}, {"celsius": 1000, "log10_per_second": {"r²SCAN+rVV10": 9.2, "HSE06-D3(BJ)": 9.0, "rev-vdW-DF2": 9.8, "RPBE": null}, "spread_in_decades": 0.8}]}]}, "states": {"about": "All of these are r²SCAN+rVV10's, unless a key names another method. An atom's number is its place in the cell, and a bonded neighbour is any atom within about 1.3 times the sum of the covalent radii, which at a saddle can be a mere contact. Energies count from the surface before the step, with any arriving gas far away. An imaginary wavenumber is from DFT's curvature along a direction that the optimiser's model gave, so its size is a lower limit. Stiff vibrations are the harmonic ones above 1300 cm⁻¹, of the atoms around the reacting bonds alone. Bader's charges are left out where their basins were doubtful, and on a slab with covalent bonds between like atoms, where their signs can mislead. Löwdin's are on another scale, and are too positive by the electrons that their orbitals miss, as their mean shows. Atoms' moments are Hirshfeld's. A slab's gap and edges are those of the whole thin slab at its k-points, surface states and underside included, so they aren't the material's own. Those points omit Γ, so they can overstate even the slab's gap, and serve only to compare states. Where a molecule has no bound empty level, its LUMO is a state of its box. The dipole is the whole cell's, and is positive where its positive end is on top.", "in_order": [{"state": "the surface before the step", "is": "a minimum", "energy_eV": 0.0, "lengths_Å": {"H149–Ge15": 4.54, "C147–H149": 1.09, "Ge11–C147": 2.89, "Ge11–C146": 2.01}, "stiff_vibrations_per_cm": [1392, 1472, 1483, 2980, 3044, 3059], "bonded_neighbours_Å": {"Ge11": "C146 2.01, Si23 2.39, Si27 2.39, Ge12 2.49", "Ge15": "Si31 2.36, Si27 2.37, Ge16 2.50", "C146": "C151 1.52, C155 1.52, C147 1.53, Ge11 2.01", "C147": "H150 1.09, H149 1.09, H148 1.10, C146 1.53", "H149": "C147 1.09"}, "loewdin_charges_e": {"Ge11": 0.2, "Ge15": 0.17, "C146": -0.05, "C147": -0.44, "H149": 0.17, "mean of all atoms": 0.04}, "gap_eV": {"r²SCAN+rVV10": 0.9, "HSE06-D3(BJ)": 1.32}, "band_edges_from_the_vacuum_eV": {"r²SCAN+rVV10": {"highest_filled": -5.17, "lowest_empty": -4.26}, "HSE06-D3(BJ)": {"highest_filled": -5.34, "lowest_empty": -4.02}}, "dipole_e_Å": 0.16}, {"state": "the path's start", "is": "a minimum", "energy_eV": 0.0, "lengths_Å": {"H149–Ge15": 3.16, "C147–H149": 1.09, "Ge11–C147": 2.87, "Ge11–C146": 2.01}}, {"state": "the saddle", "is": "a saddle", "energy_eV": 1.9, "lengths_Å": {"H149–Ge15": 1.62, "C147–H149": 1.88, "Ge11–C147": 3.06, "Ge11–C146": 2.34}, "angles_deg": {"C147–H149–Ge15": 154}, "imaginary_wavenumber_per_cm": 579, "stiff_vibrations_per_cm": [1340, 1490, 1652, 3123, 3223], "bonded_neighbours_Å": {"Ge11": "C146 2.34, Si27 2.35, Si23 2.41, Ge12 2.51", "Ge15": "H149 1.62, Si27 2.37, Si31 2.41, Ge16 2.56", "C146": "C147 1.39, C151 1.52, C155 1.52, Ge11 2.34", "C147": "H150 1.08, H148 1.08, C146 1.39", "H149": "Ge15 1.62"}, "loewdin_charges_e": {"Ge11": 0.18, "Ge15": 0.05, "C146": 0.01, "C147": -0.22, "H149": -0.02, "mean of all atoms": 0.04}, "gap_eV": {"r²SCAN+rVV10": 0.75, "HSE06-D3(BJ)": 1.1}, "dipole_e_Å": 0.42}, {"state": "the path's end", "is": "a minimum", "energy_eV": 0.83, "lengths_Å": {"H149–Ge15": 1.55, "C147–H149": 3.33, "Ge11–C147": 2.27, "Ge11–C146": 2.7}, "stiff_vibrations_per_cm": [1348, 1411, 1552, 2003, 3103, 3200], "bonded_neighbours_Å": {"Ge11": "C147 2.27, Si23 2.38, Si27 2.39, Ge12 2.50", "Ge15": "H149 1.55, Si27 2.39, Si31 2.40, Ge16 2.57", "C146": "C147 1.38, C155 1.48, C151 1.49", "C147": "H150 1.08, H148 1.09, C146 1.38, Ge11 2.27", "H149": "Ge15 1.55"}, "loewdin_charges_e": {"Ge11": 0.2, "Ge15": 0.01, "C146": 0.21, "C147": -0.35, "H149": -0.04, "mean of all atoms": 0.04}, "gap_eV": {"r²SCAN+rVV10": 0.77, "HSE06-D3(BJ)": 1.13}, "dipole_e_Å": 0.54}, {"state": "the surface after the step", "is": "a minimum", "lengths_Å": {"H149–Ge15": 1.54}, "stiff_vibrations_per_cm": [2065], "bonded_neighbours_Å": {"Ge11": "Si23 2.38, Si27 2.39, Ge12 2.51", "Ge15": "H149 1.54, Si27 2.38, Si31 2.38, Ge16 2.51", "H149": "Ge15 1.54"}, "loewdin_charges_e": {"Ge11": -0.01, "Ge15": 0.06, "H149": -0.01, "mean of all atoms": 0.04}, "moments_muB": {"cell": 2.0, "Ge16": 0.54, "Ge11": 0.54}, "gap_eV": {"r²SCAN+rVV10": 0.79, "HSE06-D3(BJ)": 1.15}, "band_edges_from_the_vacuum_eV": {"r²SCAN+rVV10": {"highest_filled": -5.21, "lowest_empty": -4.42}, "HSE06-D3(BJ)": {"highest_filled": -5.33, "lowest_empty": -4.18}}, "dipole_e_Å": -0.03}, {"state": "the leaving gas", "is": "a molecule of C₄H₈", "stiff_vibrations_per_cm": [1326, 1444, 1693, 3124, 3209], "bonded_neighbours_Å": {"C146": "C147 1.33, C151 1.50, C155 1.50", "C147": "H148 1.08, H150 1.08, C146 1.33"}, "loewdin_charges_e": {"C146": 0.1, "C147": -0.36, "mean of all atoms": 0.04}, "homo_lumo_gap_eV": {"r²SCAN+rVV10": 5.79, "HSE06-D3(BJ)": 6.17}}]}, "structures": {"about": "Positions in Å of the reacting groups and the atoms that hold them, with the vacuum along +z. The slab is periodic in its plane, so two bonded atoms may be printed a cell apart. The minima and saddles are r²SCAN+rVV10's.", "the path's start": "Ge11 8.43 7.69 15.06; Ge12 10.93 7.69 14.99; Ge15 8.69 11.57 14.63; Ge16 11.07 11.51 15.40; Si23 7.78 5.80 13.74; Si27 7.78 9.57 13.74; Si31 7.77 13.59 13.81; C146 7.62 7.69 16.89; C147 8.16 8.90 17.65; H148 9.25 8.87 17.75; H149 7.90 9.84 17.15; H150 7.73 8.94 18.65; C151 6.10 7.78 16.75; H152 5.80 8.70 16.24; H153 5.70 6.93 16.19; H154 5.63 7.78 17.74; C155 8.02 6.40 17.60; H156 9.10 6.29 17.68; H157 7.61 6.39 18.61; H158 7.63 5.52 17.08", "the saddle": "Ge11 8.47 7.82 14.86; Ge12 10.97 7.73 14.96; Ge15 8.54 11.47 14.93; Ge16 11.05 11.50 15.42; Si23 7.75 5.80 13.77; Si27 7.80 9.68 13.58; Si31 7.78 13.50 13.88; C146 7.44 7.98 16.96; C147 7.48 9.32 17.35; H148 8.32 9.69 17.93; H149 7.89 10.77 16.23; H150 6.58 9.91 17.34; C151 6.06 7.42 16.64; H152 5.51 8.08 15.97; H153 6.12 6.43 16.18; H154 5.49 7.31 17.57; C155 8.37 7.01 17.69; H156 9.35 7.46 17.88; H157 7.91 6.75 18.64; H158 8.52 6.08 17.13", "the path's end": "Ge11 8.49 7.73 14.82; Ge12 10.99 7.69 14.96; Ge15 8.46 11.56 15.06; Ge16 11.00 11.51 15.45; Si23 7.76 5.75 13.71; Si27 7.79 9.72 13.70; Si31 7.80 13.50 13.82; C146 7.52 6.85 17.19; C147 7.60 8.19 16.86; H148 8.42 8.79 17.22; H149 7.69 11.49 16.40; H150 6.70 8.72 16.56; C151 6.27 6.08 16.97; H152 5.55 6.61 16.34; H153 6.47 5.10 16.52; H154 5.81 5.88 17.94; C155 8.65 6.14 17.83; H156 9.53 6.77 17.97; H157 8.32 5.76 18.80; H158 8.94 5.26 17.24"}, "notes_on_the_results": {"doubts": ["A further relaxation, which began with an unpaired electron on each lone dangling bond, lowered the surface after the step by 0.12 eV in r²SCAN+rVV10, and the values use that form. The way to it wasn't calculated, and any other state with two such bonds may be too high by about as much.", "The total spin changes between the path's end and the products apart. The crossing between the spin states wasn't calculated, and may lie higher or slow the step.", "The program warned of the electronic state or energy of the surface after the step (changed order)."]}, "run_times": ["relaxations with the learned potential PET-MAD and D3(BJ) (158 atoms): 53 s on 8 vCPUs (AMD EPYC).", "r²SCAN+rVV10 relaxation in our DFT code, with the learned potential PET-MAD choosing the steps, 9 runs (146 to 158 atoms): 52 to 472 s each on 16 vCPUs (AMD EPYC, Intel Xeon).", "r²SCAN+rVV10 single point in our DFT code, with a search for lower electronic states, 11 runs (146 to 158 atoms): 96 to 590 s each on 16 vCPUs (AMD EPYC, Intel Xeon).", "search for the step's paths with the learned potential PET-MAD and D3(BJ) (158 atoms): 4,370 s on 16 vCPUs (AMD EPYC).", "r²SCAN+rVV10 search for saddles and their ends in our DFT code, with the learned potential PET-MAD choosing the steps (158 atoms): 1,398 s on 16 vCPUs (AMD EPYC).", "search for the lowest product with the learned potential PET-MAD and D3(BJ) (158 atoms): 256 s on 16 vCPUs (AMD EPYC).", "r²SCAN+rVV10 relaxation of a molecule in our DFT code, with the learned potential PET-MAD choosing the steps (12 atoms): 21 s on 8 vCPUs (AMD EPYC).", "r²SCAN+rVV10 single point of a molecule in our DFT code, with a search for lower electronic states (12 atoms): 38 s on 8 vCPUs (AMD EPYC).", "rev-vdW-DF2 single point in our DFT code, with a search for lower electronic states, 2 runs (146 to 158 atoms): 129 to 255 s each on 16 vCPUs (AMD EPYC, Intel Xeon).", "RPBE single point in our DFT code, with a search for lower electronic states, 2 runs (146 to 158 atoms): 73 to 135 s each on 16 vCPUs (AMD EPYC, Intel Xeon).", "HSE06-D3(BJ) single point in our DFT code, with a search for lower electronic states (146 atoms): 31 s on one H100.", "rev-vdW-DF2 single point of a molecule in our DFT code, with a search for lower electronic states (12 atoms): 15 s on 8 vCPUs (AMD EPYC).", "RPBE single point of a molecule in our DFT code, with a search for lower electronic states (12 atoms): 8 s on 8 vCPUs (AMD EPYC).", "HSE06-D3(BJ) single point of a molecule in our DFT code, with a search for lower electronic states (12 atoms): 17 s on 8 vCPUs (AMD EPYC).", "HSE06-D3(BJ) single point in our DFT code, with a search for lower electronic states (158 atoms): 22 s on one H200.", "rev-vdW-DF2 single points on 3 structures in our DFT code, with a search for lower electronic states (158 atoms): 1,285 s on 16 vCPUs (Intel Xeon).", "RPBE single points on 3 structures in our DFT code, with a search for lower electronic states (158 atoms): 372 s on 16 vCPUs (Intel Xeon).", "HSE06-D3(BJ) single points on 3 structures in our DFT code, with a search for lower electronic states (158 atoms): 4,074 s on 16 vCPUs (Intel Xeon).", "r²SCAN+rVV10 force constants by finite differences in our DFT code, 4 runs (146 to 158 atoms): 1,030 to 1,850 s each on 16 vCPUs (AMD EPYC).", "r²SCAN+rVV10 force constants by finite differences in our DFT code (12 atoms): 86 s on 8 vCPUs (AMD EPYC)."]}